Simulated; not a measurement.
{"formula": "PbZrO3", "space_group": "Pbam", "property": "a dopant's or impurity's charge states, levels and formation energy", "of": {"defect": "interstitial Na"}, "series": ["Guests between the atoms in PbZrO3 (Pbam)", "Na between the atoms in different crystals"], "results": {"r²SCAN": {"method": {"name": "r²SCAN supercell at one k-point, searched from several starting structures in PBEsol, corrected for its size, and set against HSE06's band edges, with the energies of the states that are stable or nearly so from a larger supercell of 160 atoms", "program": "VASP 6.6.1 for the supercells and the alignment of the band edges, and our DFT code for the host's permittivities, gap in HSE06 and competing phases, with our own scripts for the search, the relaxations and the size correction", "known_error": "As it's run here, against 10 measured levels of interstitials (all in Si or Ge), this method was 0.08 eV off on average, or 7% of the gap (18% at worst), where guessing mid-gap is 27% off. Any that it didn't find in the gap (2) count as at its edge. That passed our mark. The tests of the method as it's run here weren't blind: the calculation, and our rules for which values count, were refined after results on those cases had been seen, though nothing was fitted to them. Formation energies were checked only for 8 interstitial 3d metals in Si, and were 0.43 eV (16%) from measured ones on average, and mostly too low.", "formation_energies": "They are VASP's, all raised by 0.01 eV, which is our DFT code's difference from it on single points at a charge of +1, each with its own elements. That is because VASP's PAW files here are lighter."}, "values": {"host_band_gap_in_HSE06_eV": 3.85, "stable_charges": [1], "further_charges_may_be_stable": true, "transition_levels": [], "formation_energy_with_fermi_level_at_valence_band_top_eV": {"+1": -0.35}, "formation_energy_with_fermi_level_in_mid_gap_eV": 1.57, "growth_for_these_energies": {"favours_the_defect": "most", "chemical_potentials_from_elements_at_0_K_eV": {"Na": -1.56}, "in_equilibrium_with": ["the phases into which the crystal would decompose, in its place", "elemental Pb", "solid PbO from the Materials Project", "solid Na₂ZrO₃ from the Materials Project", "solid ZrO₂ from the Materials Project"]}}, "bader_charges": {"method": "Bader's partition of r²SCAN's density in our DFT code, on VASP's structures and spins, in units of e. They are usually much smaller than formal charges.", "by_the_cell's_charge": {"+1": {"guest": 0.82, "nearest_neighbours": [{"element": "O", "count": 4, "mean_charge": -1.38, "in_the_perfect_crystal": -1.35}]}, "−1": {"guest": 0.81, "nearest_neighbours": [{"element": "O", "count": 4, "mean_charge": -1.38, "in_the_perfect_crystal": -1.35}]}}}, "second_code": {"method": "Our DFT code repeated the stable states in r²SCAN as single points on VASP's structures and spins, with its own PAW files and its own energies of the elements. It then searched each for a lower electronic state, with the spin free and the atoms held. The structures, the band edges, any change in a larger supercell and any hydrogen-like estimate are taken from the first calculation, so those aren't checked.", "formation_energy_from_the_elements_in_mid_gap": {"VASP_eV": 0.0, "dft_eV": 0.01}, "search_by_charge": {"+1": "It found no state more than 0.05 eV lower.", "−1": "It found no state more than 0.05 eV lower."}}}, "HSE06": {"method": {"name": "HSE06 supercell at one k-point, with the atoms relaxed from where r²SCAN left them after a search in PBEsol, and corrected for its size, with r²SCAN's changes of energy in a larger supercell of 160 atoms", "program": "Our DFT code, after the semilocal runs in VASP 6.6.1, with our own scripts for the search, the relaxations and the size correction", "known_error": "As it's run here, against 9 measured levels of interstitials (all in Si or Ge), this method was 0.13 eV off on average, or 12% of the gap (28% at worst), where guessing mid-gap is 26% off. Any that it didn't find in the gap (2) count as at its edge. That missed our pass mark, since it lacked over a fifth of the levels. It gave no value for 1 more. The tests of the method as it's run here weren't blind: the calculation, and our rules for which values count, were refined after results on those cases had been seen, though nothing was fitted to them."}, "values": {"host_band_gap_eV": 3.93, "stable_charges": [1], "further_charges_may_be_stable": true, "transition_levels": []}}, "DD-RSH-CAM": {"method": {"name": "DD-RSH-CAM supercell at one k-point, with the atoms relaxed from where r²SCAN left them after a search in PBEsol, and corrected for its size, with r²SCAN's changes of energy in a larger supercell of 160 atoms", "program": "Our DFT code, after the semilocal runs in VASP 6.6.1, with our own scripts for the search, the relaxations and the size correction", "known_error": "As it's run here, against 9 measured levels of interstitials (all in Si or Ge), this method was 0.23 eV off on average, or 20% of the gap (54% at worst), and mostly too high, where guessing mid-gap is 26% off. Any that it didn't find in the gap (2) count as at its edge. That missed our pass mark, since it lacked over a fifth of the levels. It gave no value for 1 more. The tests of the method as it's run here weren't blind: the calculation, and our rules for which values count, were refined after results on those cases had been seen, though nothing was fitted to them."}, "values": {"stable_charges": null, "transition_levels": null}}}, "agreement": "The functionals r²SCAN and HSE06 agree that this defect can turn positive (a donor level), and that it is stable at a charge of +1. A level counts here however deep it is, and needn't dope the crystal. Further charges may be stable in each. The defect has no settled list of charges in DD-RSH-CAM. Levels that aren't settled in DD-RSH-CAM are left out of this comparison, and may differ more. These results aren't independent: the hybrids start from r²SCAN's structures and spins, or from each other's, and try no other charge, and r²SCAN takes HSE06's band edges.", "formation_energy_from_the_elements_in_mid_gap": {"about": "The guest comes from its element at 0 K, and any atom that it replaces returns to its own, so no compound limits their chemical potentials. The Fermi level is in the middle of HSE06's gap, and each method has its own lowest charge there. The elements have r²SCAN's structures and magnetic orders in each method, but for weak moments and moves worth under 0.05 eV, and any change that r²SCAN found in a larger supercell is added in each. Unless it's noted otherwise, the r²SCAN and rev-vdW-DF2 values are VASP's, shifted by our DFT code's difference from it on single points in r²SCAN. The HSE06 value comes from the same code and supercells as its levels, with no dispersion forces. The rev-vdW-DF2 value comes from single points in VASP on r²SCAN's structures and spins, at each charge within 0.5 eV of the lowest in r²SCAN. HSE06's and rev-vdW-DF2's formation energies haven't been checked against measurements.", "r²SCAN": {"program": "VASP, shifted towards our DFT code", "charge": 1, "energy_eV": 0.01}, "HSE06": {"program": "our DFT code", "charge": 1, "energy_eV": 0.18, "by_charge_with_fermi_level_at_valence_band_top_eV": {"+1": -1.78}}, "rev-vdW-DF2": {"program": "VASP, shifted towards our DFT code", "charge": 1, "energy_eV": 0.28}, "agreement": {"on_the_sign": "too near zero to tell", "spread_eV": 0.27, "spread_as_percent_of_the_mean_size": 172}}, "explaining_quantities": {"about": "These are for the first supercell, and the charges that came out stable, except those whose energy is only an estimate. Each functional relaxes from the last one's structure, and stops once it's predicted to gain under 8 meV more (16 in r²SCAN, after its first step), so distances may be a few hundredths of an Å off its own minimum, or still the last one's. One k-point can split bonds that should be equal, by as much as 6% for a soft centre in a narrow gap, and so a splitting of that size doesn't show a real distortion. A guest's move off its site may be false too. Orbitals are Kohn–Sham ones at the supercell's one k-point, which misses the band edges, and count from that functional's own valence-band top with no correction for the cell's charge, so they aren't transition levels. The nearest atoms needn't all be bonded.", "host_band_edges_on_r²SCAN's_structure_with_the_mean_potentials_aligned": {"r²SCAN": {"valence_band_top_eV": 0.0, "conduction_band_bottom_eV": 3.27}, "HSE06": {"valence_band_top_eV": -0.44, "conduction_band_bottom_eV": 3.41}}, "host_static_permittivity_in_r²SCAN_principal_values": [45.6, 101.4, 156.6], "r²SCAN": {"moments_and_shares": "within VASP's atomic spheres", "by_charge": {"+1": {"nearest_atoms_Å": {"O": [2.16, 2.16, 2.27, 2.27]}, "largest_move_of_a_host_atom_Å": 0.44, "the_cell's_moment_μB": 0, "highest_filled_orbital": {"eV": -0.21, "percent_on_the_guest": 0}, "lowest_empty_orbital": {"eV": 3.8, "percent_on_the_guest": 1}}, "-1": {"is_settled": false, "nearest_atoms_Å": {"O": [2.18, 2.19, 2.19, 2.22], "Pb": [2.72]}, "largest_move_of_a_host_atom_Å": 0.7, "the_cell's_moment_μB": 0, "highest_filled_orbital": {"eV": 2.22, "percent_on_the_guest": 2}, "lowest_empty_orbital": {"eV": 3.77, "percent_on_the_guest": 0}}}}, "HSE06": {"moments_and_shares": "Hirshfeld's and Voronoi's, in our DFT code", "by_charge": {"+1": {"nearest_atoms_Å": {"O": [2.16, 2.16, 2.27, 2.27]}, "largest_move_of_a_host_atom_Å": 0.42, "the_cell's_moment_μB": 0, "highest_filled_orbital": {"eV": -0.32, "percent_on_the_guest": 0}, "lowest_empty_orbital": {"eV": 4.45, "percent_on_the_guest": 3}}, "-1": {"is_settled": false, "nearest_atoms_Å": {"O": [2.19, 2.19, 2.19, 2.24], "Pb": [2.73]}, "largest_move_of_a_host_atom_Å": 0.67, "the_cell's_moment_μB": 0, "highest_filled_orbital": {"eV": 2.43, "percent_on_the_guest": 5}, "lowest_empty_orbital": {"eV": 4.43, "percent_on_the_guest": 0}}}}, "DD-RSH-CAM": {"moments_and_shares": "Hirshfeld's and Voronoi's, in our DFT code", "by_charge": {"+1": {"is_settled": false, "nearest_atoms_Å": {"O": [2.14, 2.14, 2.27, 2.27]}, "largest_move_of_a_host_atom_Å": 0.38, "the_cell's_moment_μB": 0, "highest_filled_orbital": {"eV": -0.41, "percent_on_the_guest": 1}, "lowest_empty_orbital": {"eV": 4.94, "percent_on_the_guest": 3}}, "0": {"is_settled": false, "nearest_atoms_Å": {"O": [2.14, 2.17, 2.19, 2.21]}, "largest_move_of_a_host_atom_Å": 0.6, "the_cell's_moment_μB": 1, "moment_on_the_guest_μB": 0.01, "highest_filled_orbital": {"eV": 3.18, "percent_on_the_guest": 0}, "lowest_empty_orbital": {"eV": 4.81, "percent_on_the_guest": 1}}, "-1": {"is_settled": false, "nearest_atoms_Å": {"O": [2.16, 2.16, 2.18, 2.26]}, "largest_move_of_a_host_atom_Å": 0.64, "the_cell's_moment_μB": 0, "highest_filled_orbital": {"eV": 2.57, "percent_on_the_guest": 4}, "lowest_empty_orbital": {"eV": 4.92, "percent_on_the_guest": 0}}}}}, "structure": {"host": {"relaxed_in": "r²SCAN", "relaxed_by": "our DFT code", "cell": {"a": 5.916, "b": 11.826, "c": 8.22}, "sites": [["Pb", "4g", 0.2027, 0.1301, 0], ["Pb", "4h", 0.1936, 0.1242, 0.5], ["Zr", "8i", 0.2397, 0.3762, 0.2504], ["O", "4e", 0, 0, 0.2963], ["O", "4f", 0, 0.5, 0.2687], ["O", "4g", 0.1987, 0.9032, 0], ["O", "4h", 0.2235, 0.8446, 0.5], ["O", "8i", 0.0328, 0.2382, 0.2205]], "starting_structure": "a measured one from the Crystallography Open Database"}, "defect_in_r²SCAN": {"supercell_vectors_Å": [[-5.916, 0.0, 8.22], [5.916, 0.0, 8.22], [0.0, 11.826, 0.0]], "the_16_nearest_atoms_from_the_guest_by_charge_Å": {"+1": [["O", 0.01, -0.01, 2.16], ["O", 0.0, -0.01, -2.16], ["O", -1.5, -1.71, 0.0], ["O", 1.5, 1.71, 0.0], ["Pb", -2.04, 1.83, 0.0], ["Pb", 2.04, -1.84, 0.0], ["Zr", 1.48, 1.48, 2.11], ["Zr", 1.48, 1.48, -2.11], ["Zr", -1.47, -1.5, 2.11], ["Zr", -1.47, -1.5, -2.11], ["O", -2.97, 0.0, -1.71], ["O", -2.97, 0.0, 1.71], ["O", 2.98, -0.01, 1.7], ["O", 2.98, -0.01, -1.71], ["O", 0.18, 3.08, 2.3], ["O", 0.18, 3.09, -2.31]], "-1, not settled": [["O", -1.53, -1.56, 0.0], ["O", 0.13, -0.21, -2.18], ["O", 0.09, -0.17, 2.18], ["O", 1.95, 1.05, 0.0], ["Pb", -1.85, 2.0, 0.0], ["Pb", 1.96, -2.06, 0.01], ["Zr", 1.65, 1.29, 2.1], ["Zr", 1.64, 1.3, -2.1], ["Zr", -1.32, -1.67, -2.11], ["Zr", -1.31, -1.67, 2.12], ["O", 0.29, 2.87, -1.67], ["O", 0.31, 2.89, 1.68], ["O", -2.93, -0.26, -2.41], ["O", -0.02, -3.26, 1.96], ["O", -2.96, -0.28, 2.39], ["O", -0.06, -3.3, -1.98]]}}}, "notes": {"on all the methods": ["The perfect crystal gains by a distortion that a defect or a carrier set off in another calculation, so it is probably unstable at 0 K. These numbers count from the undistorted form, and a state whose cell has taken up that distortion comes out too low.", "Charges from +1 to −1 were calculated, in a supercell of 80 atoms whose images lie 10.1 Å apart. There, at one mean-value k-point, away from Γ, VASP relaxed 75 defect structures with PBEsol, and then, with r²SCAN, the best at each charge that the defect held. A relaxation stops, often at its first step in the second functional, once it is predicted to gain under 4 meV more in the first or 8 meV in the second (16 after its first step), and that gain is counted. One that runs out of steps may have up to 50 meV left. The size correction (after Kumagai and Oba) uses a static permittivity of 46 to 157 by axis. Of the structures in PBEsol, 36 began from random places, at charges of +1, 0 and −1. Where PBEsol left other forms near the best there, the lowest few were relaxed in r²SCAN too. That stage found no clearly lower state that is counted. Since the first supercell's size can decide between close structures, three more of them, at a charge of −1, were relaxed in r²SCAN in a larger one too. So was one that came of relaxing a winner's structure at a nearby charge in the first supercell, at a charge of +1. For the charge −1 such a structure lies 0.16 eV (4% of HSE06's gap) below the earlier choice there, and about level with it in the first supercell. It takes that one's place in both cells. A structure that was replaced didn't go on to the hybrids, in which it could be the lower.", "Only its likeliest places and some random ones were calculated, so a lower one may have been missed.", "A guest that takes a host atom's site, and leaves that atom between the others, can count as this defect too, but the search often misses such forms. The values aren't compared with those of the two as separate defects, which may cost less.", "Every value leaves out spin–orbit coupling, which in r²SCAN narrows the host's gap by 0.29 eV (9%).", "The host was relaxed with its symmetry kept. On a coarser k-mesh that both codes took, VASP's gap with the supercell's PAW files differs from our DFT code's in HSE06 by +0.016 eV (+0.4%), and in DD-RSH-CAM by +0.048 eV (+1.1%). The conduction-band bottom is set by our DFT code's gap, so depths below it from VASP's cells would change by as much against VASP's own.", "DD-RSH-CAM's share of exact exchange comes from the electronic permittivity in r²SCAN, and wasn't made self-consistent. Fitted to the screening in the random-phase approximation on r²SCAN's bands, its inverse range is 1.36 Å⁻¹.", "The search can still miss a lower structure. In 91 settled defects of a random sample, twelve further random starting structures at each charge that they held lowered the least energy at some Fermi level by over 0.1 eV in 11, in r²SCAN's first supercell. The median of those falls was 0.4 eV (17% of the gap), and the largest 1.9 eV. Counting unstable charges too, 27 of 424 states fell by over 0.1 eV. This record's values include no such further random structures.", "To scale any error here, 0.1 eV is 2.6% of this crystal's gap in HSE06. The tests and other runs of ours that the methods' notes cite mostly used earlier builds of the programs."], "on r²SCAN": ["Aligned by the mean electrostatic potential, HSE06's valence-band top lies 0.45 eV below r²SCAN's, and its conduction-band bottom 0.14 eV above r²SCAN's, whose gap is 3.27 eV with the supercell's settings. Unless it is said below, a deep level stays put while those edges move, so its depth changes by that edge's shift.", "With r²SCAN, VASP also relaxed the states that are stable or nearly so in a larger supercell, of 160 atoms whose images lie 14.4 Å apart, and corrected them likewise. That changed their energies by 0.00 eV at +1, +0.03 eV at 0, +0.07 eV at 0 with the electron trapped and +0.09 eV at −1. The results include those changes, while the structures are the first cell's. Any other charge takes the change of the nearest one that was repeated without a trapped carrier, or of that one's earlier structure where the larger cell chose another. Counting from the valence-band top, and with the structures that the larger cell chose, the first cell alone gave (+1/−1) at 3.49 eV. Not all of that is settled.", "At a charge of +1, it has 4 O at 2.16 to 2.27 Å. At a charge of −1, it has 4 O at 2.18 to 2.22 Å.", "These energies put the crystal 34 meV per atom above its competing phases of other formulas, so it is taken as level with them, which narrows the chemical potentials' range or fixes them. From its element at 0 K, whatever else that would form, it costs 1.56 eV less.", "At a charge of −1 at least one starting structure didn't settle, or moved atoms too far out for this cell, and is left out. At a charge of −1 the defect has more electrons than its kind usually holds. The extra electrons may be trapped on the host's atoms beside it, and no run shows whether they would be lower if trapped far away.", "These further numbers aren't settled. The distortion that traps the electron costs 1.24 eV, so that its light would peak at 2.50 eV.", "A charge more negative than 0 would be unusual for this defect, and isn't counted. Whether a charge more negative than +1 is stable isn't known, since that turns on an energy that this method can't give.", "These numbers aren't settled, and are only for information. With the Fermi level at the valence-band top, the formation energy came out at 3.38 eV at a charge of 0 and 6.71 eV at −1. Counted from the valence-band top, the runs put the level (+1/−1) at 3.53 eV.", "O₂ is taken as no richer than at 1000 K and 1 bar, and all else is at 0 K. With the Fermi level less than 0.35 eV above the valence-band top its energy is below zero, so it would form until it had pushed the Fermi level back.", "In such a compound of Pb, HSE06's gap may be too wide as well as too narrow, and the levels' depths err with it. The edges' error also passes into the formation energies of charged states, and of those with a shallow or localised carrier.", "The chemical potentials rest on energies at 0 K in r²SCAN, by our DFT code, of the elements, the host and any competing phases, each relaxed within its symmetry and searched for lower magnetic states in small cells. Those phases were picked from lists of known and predicted crystals by earlier calculations and learned potentials' estimates, so one may have been missed. Unmeasured cells that seem to be only the host with a little of the guest weren't counted.", "The potentials depend on a compound of which our lists have no measured structure. If it isn't really so stable, the defect would usually cost less.", "Between the charges +1 and −1 this Na's Bader charge changes by only 0.01 e, so the carriers that make that difference probably lie mostly on the host's atoms.", "Only the nearest neighbours are listed, so longer bonds may be left out."], "on HSE06": ["Our DFT code then relaxed the perfect cell and four of the defect's structures in HSE06, on the same lattice. The perfect cell's atoms moved by up to 0.05 Å, which gained 0.07 eV, and the defect's structures were given the same moves beforehand. The valence-band top and the gap of 3.92 eV are HSE06's by our DFT code for the crystal's own cell, whose atoms were relaxed likewise, but on a k-mesh and with its symmetry kept. That widened the gap by 0.07 eV.", "The study in r²SCAN has these doubts. A charge more negative than 0 would be unusual for this defect, and isn't counted. Whether a charge more negative than +1 is stable isn't known, since that turns on an energy that this method can't give. The hybrid started only from its structures, so a level beside a charge of −1 isn't settled here either.", "At each structure's end our DFT code searched for a lower electronic state, with the net spin free. The atoms were held in that search, so it can miss a state that is lower only once they have moved. For the states that count it found none more than 0.03 eV lower.", "With r²SCAN, VASP also relaxed the states that are stable or nearly so in a larger supercell, of 160 atoms whose images lie 14.4 Å apart, and corrected them likewise. That changed their energies by 0.00 eV at +1, +0.07 eV at 0 and +0.09 eV at −1. HSE06 wasn't run in that cell, and its energies at those charges are given the same changes. Any other charge takes the change of the nearest one that was repeated without a trapped carrier, or of that one's earlier structure where the larger cell chose another. Where its own electron is spread and not trapped, that state takes the change of the one without it.", "As the Fermi level rises through the gap, the defect's charge seems to go from +1 to −1. (+1/−1) isn't settled, and came out 3.54 eV above the valence-band top and 0.39 eV below the conduction-band bottom. It takes more than one electron at once (negative U), and there the charge 0 lies 0.39 eV higher by a hydrogen-like estimate.", "Counting from the valence-band top, the study from r²SCAN's energies, in HSE06's gap of 3.85 eV on r²SCAN's structure, has (+1/−1) at 3.53 eV. Not all of that study's levels are settled.", "At a charge of +1, it has 4 O at 2.16 to 2.27 Å. At a charge of −1, it has 4 O at 2.19 to 2.24 Å.", "The defect's own relaxation in HSE06 gained 0.04 eV at +1, 0.05 eV at 0 and 0.05 eV at −1.", "At a charge of −1 at least one starting structure didn't settle, or moved atoms too far out for this cell, and is left out. At a charge of −1 the defect has more electrons than its kind usually holds. The extra electrons may be trapped on the host's atoms beside it, and no run shows whether they would be lower if trapped far away.", "In such a compound of Pb, HSE06's gap may be too wide as well as too narrow, and the levels' depths err with it.", "Only the nearest neighbours are listed, so longer bonds may be left out."], "on DD-RSH-CAM": ["Our DFT code then relaxed the perfect cell and four of the defect's structures in DD-RSH-CAM, on the same lattice. The perfect cell's atoms moved by up to 0.17 Å, which gained 0.35 eV, and the defect's structures were given the same moves beforehand. The valence-band top and the gap of 4.42 eV are DD-RSH-CAM's by our DFT code for the crystal's own cell, whose atoms were relaxed likewise, but on a k-mesh and with its symmetry kept. That widened the gap by 0.08 eV. DD-RSH-CAM's share of exact exchange falls from 100% at short range to 18% at long range, which is the inverse of the crystal's electronic permittivity, and is half way between at 0.4 Å. Where a band edge is made of d levels whose shell isn't full, DD-RSH-CAM's gap can be far too wide: by 1 to 3 eV in the monoxides from MnO to NiO (Liu et al., 2020, J. Phys.: Condens. Matter 32, 015502). In our tests it is 0.7 eV too wide in TiO₂, whose shell is empty, and in LiCoO₂, whose cobalt has no moment, it is 6.5 eV where HSE06 gives 4.2.", "At each structure's end our DFT code searched for a lower electronic state, with the net spin free. The atoms were held in that search, so it can miss a state that is lower only once they have moved. For the states that count it found none more than 0.03 eV lower.", "With r²SCAN, VASP also relaxed the states that are stable or nearly so in a larger supercell, of 160 atoms whose images lie 14.4 Å apart, and corrected them likewise. That changed their energies by 0.00 eV at +1, +0.07 eV at 0 and +0.09 eV at −1. DD-RSH-CAM wasn't run in that cell, and its energies at those charges are given the same changes. Any other charge takes the change of the nearest one that was repeated without a trapped carrier, or of that one's earlier structure where the larger cell chose another. Where its own electron is spread and not trapped, that state takes the change of the one without it.", "Its levels in DD-RSH-CAM aren't settled, since the perfect crystal itself gains 0.33 eV in that hybrid, on r²SCAN's lattice, by the distortion that the defect sets off.", "Counting from the valence-band top, the study from r²SCAN's energies, in HSE06's gap of 3.9 eV, has (+1/−1) at 3.53 eV. That puts (+1/−1) 0.32 eV below HSE06's conduction-band bottom. Not all of that study's levels are settled.", "These further numbers aren't settled. By DD-RSH-CAM's own states, at +1, 0 and −1, (+1/0) lies 0.60 eV below the conduction-band bottom, and (0/−1) lies 0.51 eV below the conduction-band bottom."]}, "run_times": ["HSE06 single point, with a search for lower states, in our DFT code (80 atoms): 444 s on 8 vCPUs (AMD EPYC).", "HSE06 relaxation, with a search for lower states, in our DFT code, 5 runs (80 to 81 atoms): 908 to 5,244 s each on 8 vCPUs (AMD EPYC, Intel Xeon).", "HSE06 band edges of the host in our DFT code (40 atoms): 43 s on 16 vCPUs (AMD EPYC).", "HSE06 relaxation of the host's own cell in our DFT code (40 atoms): 519 s on 8 vCPUs (Intel Xeon).", "HSE06 band edges of the host in our DFT code (40 atoms): 272 s on 8 vCPUs (Intel Xeon).", "DD-RSH-CAM single point, with a search for lower states, in our DFT code (80 atoms): 1,332 s on 8 vCPUs (Intel Xeon).", "DD-RSH-CAM relaxation, with a search for lower states, in our DFT code, 6 runs (80 to 81 atoms): 1,713 to 5,925 s each on 8 vCPUs (AMD EPYC, Intel Xeon).", "DD-RSH-CAM band edges of the host in our DFT code (40 atoms): 105 s on 16 vCPUs (AMD EPYC).", "DD-RSH-CAM relaxation of the host's own cell in our DFT code (40 atoms): 431 s on 8 vCPUs (AMD EPYC).", "DD-RSH-CAM band edges of the host in our DFT code (40 atoms): 444 s on 8 vCPUs (Intel Xeon).", "HSE06 single point of a reference in our DFT code (1 atoms): 18 s on 8 vCPUs (AMD EPYC).", "r²SCAN single point, with a search for lower states, in our DFT code, 3 runs (80 to 81 atoms): 58 to 202 s each on 8 vCPUs (AMD EPYC, Intel Xeon).", "r²SCAN single point of a reference in our DFT code (1 atoms): 4 s on 8 vCPUs (AMD EPYC).", "G₀W₀ of the host in our DFT code (40 atoms): 79 s on 16 vCPUs (AMD EPYC).", "G₀W₀ of a doped supercell in our DFT code, 2 runs (81 atoms): 311 to 330 s each on 16 vCPUs (AMD EPYC, Intel Xeon)."]}